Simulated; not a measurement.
{"formula": "WSe2", "space_group": "P6_3/mmc", "property": "point defect", "of": {"defect": "Ir on W's site"}, "method": {"name": "r²SCAN+rVV10 supercell at one k-point, searched from several starting structures in PBEsol, corrected for its size, and set against HSE06's band edges, with the energies of the states that are stable or nearly so from a larger supercell of 114 atoms", "program": "VASP 6.6.1, with our DFT code for the band edges and the permittivity, and pydefect 0.10.1 for the correction", "known_error": "Twenty-nine levels of Ti to Cu, nearly all in tetrahedral semiconductors, were 0.2 eV from measured ones on average, but both in gaps of over 3.5 eV were 0.8 too high; formation energies were 0.5 eV off for Schottky and Frenkel pairs, nearly all in halides, and a like calculation of neutral oxygen vacancies was 0.8 eV off; those tests had no larger supercell and no 4d or 5d guest."}, "notes": ["Charges from +3 to −3 were calculated, in a supercell of 54 atoms whose images lie 9.9 Å apart. There, at one mean-value k-point, away from Γ, VASP relaxed 32 defect structures with PBEsol, and then, with r²SCAN+rVV10, the best at each charge that the defect held. A relaxation stops, often at its first step in the second functional, once it is predicted to gain under 4 meV more in the first or 8 meV in the second, and that gain is counted. One that runs out of steps may have up to 50 meV left. The size correction (after Kumagai and Oba) uses a static permittivity of 6.4 to 14.6 by axis.", "Spin–orbit coupling is left out, though it is strong in the 5d shell of Ir, so any level or spin that involves that shell is less sure.", "The remaining notes are on the crystal's structure and ground state.", "The gap in r²SCAN+rVV10 is typically 20 to 30% too narrow, by our tests."], "caution": "Some of these results are doubtful; see the notes after them.", "structure": {"cell": {"a": 3.3, "c": 13.149}, "sites": [["W", "2c", "1/3", "2/3", 0.25], ["Se", "4f", "1/3", "2/3", 0.6233]], "relaxed_in": "r²SCAN+rVV10", "starting_structure": "a measured one from the Crystallography Open Database"}, "values": {"host_band_gap_eV": 1.5, "stable_charges": [1, 0, -1], "further_charges_may_be_stable": true, "transition_levels": [{"charges": "+1/0", "above_valence_band_eV": 0.68, "below_conduction_band_eV": 0.82}, {"charges": "0/-1", "above_valence_band_eV": 0.88, "below_conduction_band_eV": 0.62}], "formation_energy_with_fermi_level_at_valence_band_top_eV": {"+3": 2.44, "+2": 2.01, "+1": 1.97, "0": 2.65, "-1": 3.53}, "formation_energy_with_fermi_level_in_mid_gap_eV": 2.65, "growth_for_these_energies": {"favours_the_defect": "most", "chemical_potentials_from_elements_at_0_K_eV": {"Ir": -0.22, "W": -0.82}, "in_equilibrium_with": ["solid IrSe₂ from the Materials Project"]}, "unpaired_electrons": {"+1": 0, "0": 1, "-1": 0}, "capture_of_a_carrier": {"charge_before": 1, "captures": "electron", "zero_phonon_line_eV": 0.82, "relaxation_energy_eV": 0.09, "mean_phonon_energy_meV": 18, "huang_rhys_factor": 5.1, "classical_barrier_to_nonradiative_capture_eV": 1.47, "emission_peak_if_radiative_eV": 0.73, "emission_width_at_300_K_eV": 0.16}}, "ground_state": {"method": "r²SCAN+rVV10", "program": "our DFT code", "energy_above_hull_meV_per_atom": 0, "magnetic_order": "none"}, "notes_on_the_results": {"notes": ["Aligned by the mean electrostatic potential, HSE06's valence-band top lies 0.18 eV below r²SCAN+rVV10's, and its conduction-band bottom 0.20 eV above r²SCAN+rVV10's, whose gap is 1.12 eV with the supercell's settings. These values leave out spin–orbit coupling, which narrows the ground state's gap by 0.08 eV. Unless it is said below, a deep level stays put while those edges move, so its depth changes by that edge's shift.", "With r²SCAN+rVV10, VASP also relaxed the states that are stable or nearly so in a larger supercell, of 114 atoms whose images lie 14.4 Å apart, and corrected them likewise. That changed their energies by +0.13 eV at +2, +0.21 eV at +1, +0.21 eV at 0, +0.16 eV at −1, +0.10 eV at −2 and +0.28 eV at −3. The results include those changes, while the structures, the relaxation that follows a capture and any other state's energy are the first cell's. Counting from the valence-band top, the first cell alone gave (+1/0) at 0.69 eV; (0/−1) at 0.92 eV. Not all of that is settled. A still larger cell might move the formation energy by up to as much again, either way.", "At a charge of −1, it has 5 Se at 2.41 to 2.56 Å and 2 W at 2.81 to 2.93 Å, where W had 6 Se at 2.53 Å (of which 1 Se is now 3.41 Å away), and lies 0.6 Å off the site. At a charge of −2, with one unpaired electron and 41% of the atoms' spin on one W, it has 5 Se at 2.42 to 2.57 Å and 2 W at 2.80 to 2.84 Å, where W had 6 Se at 2.53 Å (of which 1 Se is now 3.45 Å away), and lies 0.7 Å off the site. At a charge of 0, with one unpaired electron and 71% of the atoms' spin on two W and one Ir, it has 6 Se at 2.46 to 2.52 Å, where W had 6 Se at 2.53 Å, and lies 0.3 Å off the site. At a charge of +1, it has 6 Se at 2.45 to 2.54 Å, where W had 6 Se at 2.53 Å, and lies 0.3 Å off the site.", "At a charge of +1 the defect can capture an electron from the conduction-band bottom, which frees 0.82 eV. The atoms then move, by 2.0 amu^½ Å in mass-weighted distance, and give 0.09 eV to phonons, so the emission peaks at 0.73 eV. By the forces that set off that motion, the phonons' mean energy is 18 meV, and so the Huang–Rhys factor is 5.1. That makes the band 0.09 eV wide at half its height in the cold, and 0.16 eV at 300 K. The two states' parabolas cross 1.5 eV up, which is the classical barrier to capture without light. Any error in HSE06's gap passes into these energies. Stiff modes rule the phonons' mean energy, so the Huang–Rhys factor is a lower bound. This isn't the light of a transition within Ir's own d or f shells, which wasn't calculated. In our tests in GaN, this method's emission peaks were 0.15 to 0.9 eV too low.", "Where Ir has a partly filled d or f shell, its levels are less sure, since r²SCAN misplaces such a shell. Not every starting structure settled in the search for a distortion that traps a hole at a charge of −3, so a lower state at a charge of −2 may have been missed.", "At a charge of −2 the last electron lies on the host, is repelled by the defect, and is bound by less than the conduction-band bottom moves from r²SCAN to HSE06, so that charge isn't counted. Whether a charge more negative than −1 is stable isn't known, since that turns on an energy that this method can't give.", "These numbers aren't settled, and are only for information. With the Fermi level at the valence-band top, the formation energy came out at 4.98 eV at a charge of −2 and 6.82 eV at −3. Counted from the valence-band top, the runs put the level (−1/−2) at 1.45 eV.", "At a charge of +3, where it isn't stable, the last carriers may be the band's own, which only so small a cell holds near the defect. The charge 0 is stable by only 0.10 eV, which is within this method's error, so it may not be stable at all. Each charge's spin was chosen at a k-point that splits degenerate levels, and in PBEsol unless another came close there, so a higher one may be the true one. Only the nearest neighbours are listed, so longer bonds may be left out.", "The functionals r²SCAN+rVV10 and HSE06 agree that this defect can turn positive (a donor level) or negative (an acceptor level), and that it is stable at a charge of +1, 0 and −1. A level counts here however deep it is, and needn't dope the crystal. Further charges may be stable in r²SCAN+rVV10. Of the levels that can be compared, (0/−1) differs most: r²SCAN+rVV10 and HSE06 put it 59% and 62% of the way up their gaps, and differ by 3% of the gap. These results aren't independent: the hybrid starts from r²SCAN+rVV10's structures and spins and tries no other charge, and r²SCAN+rVV10 takes HSE06's band edges. The defect wasn't calculated in DD-RSH-CAM.", "Across a series of dopants on W's site in this crystal, r²SCAN+rVV10, HSE06 and DD-RSH-CAM mostly agree on the trend of the levels that all three give as values. Among 15 dopants, 109 pairs of those levels have the same charges and lie at least 5% of the gap apart in some functional, and all three put 108 of these pairs in the same order. That leaves out any level that one of them doesn't settle, on which they may agree less. On whether a dopant can turn positive, negative, both or neither anywhere in the gap, they agree for 13 of the 15 whose stable charges all three give."]}, "run_times": {"this_property": ["Our DFT code, r²SCAN single point, 2 runs (6 atoms): 4 s (363 k-points) and 6 s (98 k-points) on 4 vCPUs.", "Our DFT code, r²SCAN single point with band energies, 3 runs (6 atoms): from 4 s (98 k-points, bands at 27 k-points) to 15 s (243 k-points, bands at 4 k-points) on 4 vCPUs, summing to 28 s.", "Our DFT code, HSE06 single point with band energies (6 atoms, 128 k-points, bands at 3 k-points): 21 s on 16 vCPUs (AMD EPYC).", "Our DFT code, r²SCAN DFPT Γ-point phonons, permittivity and Born charges with their ground state (6 atoms, 128 k-points, further k-points of its own for the field's response): 44 s on 4 vCPUs (AMD EPYC 9R45).", "pydefect, finite-size charge corrections, 42 runs: 2 to 4 s each on 4 vCPUs, summing to 1.9 min.", "Its runs, timed or not, include those on the perfect crystal, and any on an element, but not those behind its hull of competing phases."]}}